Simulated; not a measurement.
{"material": "MoSeTe on WSSe", "family": "stacked monolayers of transition-metal dichalcogenides", "design": {"first": "WSSe", "second": "MoSeTe"}, "what": "The band offsets of one monolayer on another. The barrier for an electron is the second sheet's conduction edge less the first's, and for a hole the first's valence edge less the second's. Where a sheet's two faces are of different elements, the one named last faces the other sheet. A polar sheet's free structure may be given either way up. No sheet's stability was tested. Structures are Cartesian, in Å.", "method": "Each free sheet is relaxed in r²SCAN+rVV10 within its structure type, after a rough relaxation in PBEsol. Its band edges against the vacuum are HSE06's, with r²SCAN's shift by spin–orbit coupling. A slightly strained common cell, relaxed in r²SCAN+rVV10, adds the dipole that joining makes. It stands for a twisted or incommensurate stack, on which the spacing and binding depend. The sheets' mixing of states and screening of each other are left out, as are excitons, and an alloy is one ordered cell. All is in VASP, without spin polarisation.", "check_against_measurements": {"summary": "Five measured barriers for electrons, all between dichalcogenides of Mo, W or Pt, were missed by 0.07 eV on average, and the difference between two that share a sheet by 0.13 eV, against 0.29 for predicting no change. Three are differences of excitons' energies that neglect their binding, so are probably too small (Baranowski 2017, Catanzaro 2023, Zhao 2024), one is converted from a valence offset (Li 2021, with Goryca 2019's gaps), and the only one from tunnelling spectra was missed by 0.26 eV (Zhang 2025). No polar sheet, no sheet of Zr, Hf or Pd, and no gap or binding energy was checked.", "properties": {"barrier for electrons": {"bar": "missed, with only five measured junctions and four independent changes, where it asks for six of each (their error in a change was 0.13 eV, against 0.29 for predicting none)", "least_change_taken_as_resolved": "0.3 eV"}}, "failed": {"barrier for holes": "an error in a change of 1.12 eV, against a bar of 0.35 and 1.07 for predicting no change, mostly through three doubtful measurements among nine"}}, "caution": "Some of these results are doubtful; see the notes after them.", "first": {"name": "WSSe", "formula": "WSeS", "structure_type": "trigonal prisms, like MoS₂", "edges_against_the_facing_vacuum_eV": {"r2SCAN": {"valence": -5.272, "conduction": -3.432}, "HSE06": {"valence": -5.459, "conduction": -3.272}, "HSE06_with_spin_orbit_shift": {"valence": -5.229, "conduction": -3.325}}, "edges_in_this_cell's_zone": ["K", "K"], "gap_eV": 1.904, "least_direct_gap_eV": 1.904, "vacuum_rise_from_far_to_facing_side_eV": -0.709, "before_relaxing": {"symbols": ["S", "W", "Se"], "cell": [[3.1702, 0.0, 0.0], [-1.5851, 2.745474, 0.0], [0.0, 0.0, 17.387262]], "positions": [[0.0, 1.830316, 7.0], [0.0, 0.0, 8.583144], [0.0, 1.830316, 10.387262]]}, "relaxed": {"symbols": ["S", "W", "Se"], "cell": [[3.237731, 0.0, 0.0], [-1.618866, 2.803957, 0.0], [0.0, 0.0, 17.230382]], "positions": [[-0.0, 1.869305, 7.0], [-0.0, 0.0, 8.529773], [-0.0, 1.869305, 10.230382]]}}, "second": {"name": "MoSeTe", "formula": "MoTeSe", "structure_type": "trigonal prisms, like MoS₂", "edges_against_the_facing_vacuum_eV": {"r2SCAN": {"valence": -4.926, "conduction": -3.547}, "HSE06": {"valence": -5.104, "conduction": -3.388}, "HSE06_with_spin_orbit_shift": {"valence": -4.988, "conduction": -3.395}}, "edges_in_this_cell's_zone": ["K", "K"], "gap_eV": 1.592, "least_direct_gap_eV": 1.592, "vacuum_rise_from_far_to_facing_side_eV": -0.82, "before_relaxing": {"symbols": ["Se", "Mo", "Te"], "cell": [[3.3536, 0.0, 0.0], [-1.6768, 2.904303, 0.0], [0.0, 0.0, 17.613473]], "positions": [[-0.0, 1.936202, 7.0], [0.0, 0.0, 8.674731], [-0.0, 1.936202, 10.613473]]}, "relaxed": {"symbols": ["Se", "Mo", "Te"], "cell": [[3.423682, 0.0, 0.0], [-1.711841, 2.964995, 0.0], [0.0, 0.0, 17.458476]], "positions": [[-0.0, 1.976664, 7.0], [-0.0, 0.0, 8.606471], [-0.0, 1.976664, 10.458476]]}}, "alignment": "type I, with both carriers lowest in MoSeTe", "barriers_from_first_into_second_eV": {"electron": -0.109, "hole": -0.202}, "stack": {"principal_strains": [[0.008, 0.008], [-0.0078, -0.0078]], "spacing_A": 3.779, "rigid_binding_meV_per_A2": 17.61, "rise_of_second_sheet_by_the_dipole_eV": -0.039, "before_relaxing": {"symbols": ["S", "W", "Se", "S", "W", "Se", "S", "W", "Se", "S", "W", "Se", "S", "W", "Se", "S", "W", "Se", "S", "W", "Se", "S", "W", "Se", "S", "W", "Se", "S", "W", "Se", "S", "W", "Se", "S", "W", "Se", "S", "W", "Se", "Se", "Mo", "Te", "Se", "Mo", "Te", "Se", "Mo", "Te", "Se", "Mo", "Te", "Se", "Mo", "Te", "Se", "Mo", "Te", "Se", "Mo", "Te", "Se", "Mo", "Te", "Se", "Mo", "Te", "Se", "Mo", "Te", "Se", "Mo", "Te", "Se", "Mo", "Te"], "cell": [[11.767262, 0.0, 0.0], [-5.883631, 10.190746, 0.0], [0.0, 0.0, 24.117858]], "positions": [[-1.357761, 8.100336, 7.0], [-2.715522, 9.406843, 8.529773], [-1.357761, 8.100336, 10.230382], [1.810348, 7.316433, 7.0], [0.452587, 8.622939, 8.529773], [1.810348, 7.316433, 10.230382], [4.978457, 6.532529, 7.0], [3.620696, 7.839036, 8.529773], [4.978457, 6.532529, 10.230382], [8.146566, 5.748626, 7.0], [6.788805, 7.055132, 8.529773], [8.146566, 5.748626, 10.230382], [-0.452587, 4.964722, 7.0], [-1.810348, 6.271228, 8.529773], [-0.452587, 4.964722, 10.230382], [2.715522, 4.180819, 7.0], [1.357761, 5.487325, 8.529773], [2.715522, 4.180819, 10.230382], [5.883631, 3.396915, 7.0], [4.52587, 4.703421, 8.529773], [5.883631, 3.396915, 10.230382], [9.05174, 2.613011, 7.0], [7.693979, 3.919518, 8.529773], [9.05174, 2.613011, 10.230382], [0.452587, 1.829108, 7.0], [-0.905174, 3.135614, 8.529773], [0.452587, 1.829108, 10.230382], [3.620696, 1.045204, 7.0], [2.262935, 2.351711, 8.529773], [3.620696, 1.045204, 10.230382], [6.788805, 0.261301, 7.0], [5.431044, 1.567807, 8.529773], [6.788805, 0.261301, 10.230382], [4.073283, 9.668143, 7.0], [8.599153, 0.783904, 8.529773], [4.073283, 9.668143, 10.230382], [-4.52587, 8.88424, 7.0], [0.0, 0.0, 8.529773], [-4.52587, 8.88424, 10.230382], [8.154841, 0.169999, 17.117858], [9.135446, 1.868458, 15.511387], [8.154841, 0.169999, 13.659382], [5.213025, 5.265373, 17.117858], [6.193631, 6.963831, 15.511387], [5.213025, 5.265373, 13.659382], [5.213025, 1.868457, 17.117858], [6.193631, 3.566915, 15.511387], [5.213025, 1.868457, 13.659382], [-0.670606, 8.662288, 17.117858], [6.193631, 0.17, 15.511387], [-0.670606, 8.662288, 13.659382], [2.27121, 6.96383, 17.117858], [3.251815, 8.662289, 15.511387], [2.27121, 6.96383, 13.659382], [2.27121, 3.566915, 17.117858], [3.251815, 5.265373, 15.511387], [2.27121, 3.566915, 13.659382], [2.27121, 0.169999, 17.117858], [3.251815, 1.868458, 15.511387], [2.27121, 0.169999, 13.659382], [-0.670606, 5.265373, 17.117858], [0.31, 6.963831, 15.511387], [-0.670606, 5.265373, 13.659382], [-0.670606, 1.868457, 17.117858], [0.31, 3.566915, 15.511387], [-0.670606, 1.868457, 13.659382], [5.213025, 8.662288, 17.117858], [0.31, 0.17, 15.511387], [5.213025, 8.662288, 13.659382], [-3.612421, 6.96383, 17.117858], [-2.631816, 8.662289, 15.511387], [-3.612421, 6.96383, 13.659382], [8.154841, 3.566915, 17.117858], [-2.631816, 5.265373, 15.511387], [8.154841, 3.566915, 13.659382]]}, "relaxed": {"symbols": ["S", "W", "Se", "S", "W", "Se", "S", "W", "Se", "S", "W", "Se", "S", "W", "Se", "S", "W", "Se", "S", "W", "Se", "S", "W", "Se", "S", "W", "Se", "S", "W", "Se", "S", "W", "Se", "S", "W", "Se", "S", "W", "Se", "Se", "Mo", "Te", "Se", "Mo", "Te", "Se", "Mo", "Te", "Se", "Mo", "Te", "Se", "Mo", "Te", "Se", "Mo", "Te", "Se", "Mo", "Te", "Se", "Mo", "Te", "Se", "Mo", "Te", "Se", "Mo", "Te", "Se", "Mo", "Te", "Se", "Mo", "Te"], "cell": [[11.767262, 0.0, 0.0], [-5.883631, 10.190746, 0.0], [0.0, 0.0, 24.471598]], "positions": [[-1.358314, 8.100641, 7.001519], [-2.716033, 9.406775, 8.523554], [-1.359623, 8.098248, 10.212759], [1.810633, 7.316645, 7.001253], [0.451056, 8.62265, 8.521642], [1.807228, 7.318088, 10.210708], [4.97748, 6.532762, 7.00121], [3.620181, 7.839754, 8.52281], [4.978365, 6.533936, 10.215068], [8.147364, 5.749198, 7.001516], [6.788733, 7.055032, 8.523381], [8.147464, 5.745669, 10.215017], [-0.452764, 4.964283, 7.001106], [-1.810207, 6.270719, 8.521494], [-0.451191, 4.963413, 10.209506], [2.714699, 4.181431, 7.001163], [1.357513, 5.488269, 8.520459], [2.717378, 4.183908, 10.212085], [5.883652, 3.397013, 7.0], [4.527014, 4.704142, 8.522446], [5.884666, 3.397437, 10.217802], [9.052284, 2.613757, 7.001385], [7.694123, 3.91859, 8.522955], [9.052369, 2.610924, 10.216055], [0.452519, 1.829362, 7.000662], [-0.904534, 3.134694, 8.522137], [0.454959, 1.82954, 10.21414], [3.621092, 1.044312, 7.001426], [2.263757, 2.351908, 8.522423], [3.62126, 1.046634, 10.216573], [6.78867, 0.260277, 7.001761], [5.430786, 1.568603, 8.523195], [6.786055, 0.261318, 10.21665], [4.073024, 9.667786, 7.000892], [8.598687, 0.783764, 8.523252], [4.071616, 9.668902, 10.215926], [-4.52554, 8.884171, 7.000894], [3.8e-05, -0.000187, 8.523839], [-4.525896, 8.883712, 10.216285], [8.154734, 0.170132, 17.471322], [9.135047, 1.869122, 15.856238], [8.156071, 0.170685, 13.991396], [5.21268, 5.265568, 17.471351], [6.193448, 6.963709, 15.855762], [5.21297, 5.262459, 13.991882], [5.212968, 1.86843, 17.471063], [6.193289, 3.566559, 15.856253], [5.21398, 1.867841, 13.990443], [-0.670208, 8.662236, 17.471336], [6.194633, 0.17044, 15.856375], [-0.667413, 8.664221, 13.994675], [2.271334, 6.963924, 17.471372], [3.252724, 8.662546, 15.856377], [2.273463, 6.962022, 13.996971], [2.271566, 3.566677, 17.471369], [3.25207, 5.264206, 15.856996], [2.269798, 3.564137, 13.995607], [2.270827, 0.16997, 17.471397], [3.252035, 1.867482, 15.85629], [2.271363, 0.170153, 13.99166], [-0.670978, 5.265532, 17.471598], [0.310594, 6.964332, 15.857609], [-0.671949, 5.267031, 13.997648], [-0.67057, 1.868428, 17.471249], [0.309299, 3.566576, 15.857248], [-0.6734, 1.869197, 13.993454], [5.213532, 8.662282, 17.471295], [0.309893, 0.169849, 15.855535], [5.213623, 8.661158, 13.992163], [-3.612593, 6.96404, 17.471246], [-2.631535, 8.662714, 15.85613], [-3.612028, 6.965578, 13.993062], [8.155199, 3.566953, 17.471171], [-2.632857, 5.26605, 15.856769], [8.152897, 3.568113, 13.991586]]}}, "notes_on_the_results": {"warnings": ["One barrier is too near zero for this method to settle the type of alignment."]}, "run_times": ["r²SCAN+rVV10 relaxation of a free sheet in VASP, on 10×10 k-points (3 atoms): 328 s on 16 vCPUs (Intel Xeon).", "r²SCAN and HSE06 bands of a free sheet in VASP, on 18×18 k-points, 2 runs (3 atoms): 312 to 591 s each on 16 vCPUs (AMD EPYC, Intel Xeon).", "r²SCAN bands of a free sheet with spin–orbit coupling in VASP, on 36×36 k-points, 2 runs (3 atoms): 416 to 524 s each on 16 vCPUs (AMD EPYC, Intel Xeon).", "r²SCAN+rVV10 relaxation of a free sheet in VASP, on 9×9 k-points (3 atoms): 276 s on 16 vCPUs (Intel Xeon).", "r²SCAN+rVV10 search for the stack's spacing in VASP, on 2×2 k-points (75 atoms): 4,110 s on 60 vCPUs (Intel Xeon).", "r²SCAN+rVV10 relaxation of the stack in VASP, on 2×2 k-points (75 atoms): 1,168 s on 60 vCPUs (Intel Xeon).", "r²SCAN+rVV10 energy and dipole of the stack in VASP, on 2×2 k-points (75 atoms): 541 s on 60 vCPUs (Intel Xeon).", "r²SCAN+rVV10 energy and dipole of the stack's lower sheet in VASP, on 2×2 k-points (39 atoms): 380 s on 60 vCPUs (AMD EPYC).", "r²SCAN+rVV10 energy and dipole of the stack's upper sheet in VASP, on 2×2 k-points (36 atoms): 393 s on 60 vCPUs (Intel Xeon)."]}